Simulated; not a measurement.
{"formula": "LaSc2Se4", "space_group": "Cmcm", "property": "orbital make-up of the electronic states", "method": {"name": "r²SCAN, with Löwdin's projections of the states", "program": "our DFT code", "known_error": "In our tests on 61 crystals, our DFT code and VASP agreed within 0.05 eV on a centre and 1 point on a share nine times in ten, but another choice of orbitals often changes a share by 10 to 60% of itself, and typically moves a centre by 0.1 eV, or by 0.3 for an early metal's d and 0.7 for a metal's p."}, "notes": ["Our DFT code projects the states on free atoms' orbitals, made orthogonal by Löwdin's method, and our own script averages over energy, so counts and shares are approximate.", "A shell's centre is the mean energy of the middle 80% of its filled states, over all its element's atoms, and its marks are the means around their 10% and 90% points. Its count includes its share of the bonds, so a formally empty shell has one too.", "Energies are from the Fermi level, and states are counted down to −12 eV, or −17 for La 5d, Sc 3d and Se 4p. A shell may have gaps between its marks, so its centre is a mean and needn't be a level. Weight in a distant band can pull a mark far out, and the centre too.", "Densities of states are of both spins, and are converged to about 5%, except beside narrow peaks and in dips. Those at the Fermi level are averaged over about 0.1 eV, so beside a steep edge they take in its tail.", "The rest of the states lies in shells that aren't named, such as most elements' outer s, or in no orbital, as between the atoms. Most metals' empty p shells aren't projected on, so their neighbours' counts and shares take in part of that weight.", "The d shells of La and Sc are wide enough to take in part of the neighbours' states, so their weight in the filled states and at the Fermi level can be too high.", "The f shell of La is empty in the free atom, so its count is mixed in from other states, and its weight in the filled states and at the Fermi level depends much on the projection.", "These states are calculated without spin–orbit coupling, which would split Se 4p."], "values": {"filled_shells": {"La 5d": {"electrons_per_atom": 1.8, "centre_eV": null, "lower_mark_eV": null, "upper_mark_eV": -2.3}, "La 4f": {"electrons_per_atom": 0.2, "centre_eV": -3.0, "lower_mark_eV": -4.8, "upper_mark_eV": -0.2}, "Sc 3d": {"electrons_per_atom": 1.7, "centre_eV": null, "lower_mark_eV": null, "upper_mark_eV": -0.4}, "Se 4p": {"electrons_per_atom": 4.7, "centre_eV": -4.35, "lower_mark_eV": -5.8, "upper_mark_eV": -3.0}}, "states_at_the_fermi_level_per_eV_per_atom": 0.38, "mean_states_per_eV_per_atom_in_ranges_from_the_fermi_level": {"−1.5 to 0 eV": 0.096, "−0.3 to 0 eV": 0.2, "0 to 0.3 eV": 0.63, "0 to 1.5 eV": 2.34}, "shares_at_the_fermi_level_percent": {"Sc 3d": 69, "La 5d": 11, "La 4f": 8, "Se 4p": 6, "the rest": 6}, "states_at_the_fermi_level_per_eV_per_atom_of_its_element": {"La 5d": 0.3, "La 4f": 0.2, "Sc 3d": 0.92, "Se 4p": 0.042}}, "structure": {"cell": {"a": 3.981, "b": 12.804, "c": 13.352}, "sites": [["La", "4c", 0, 0.1192, 0.25], ["Sc", "8f", 0, 0.3713, 0.0624], ["Se", "4a", 0, 0, 0], ["Se", "4c", 0, 0.4449, 0.25], ["Se", "8f", 0, 0.2688, 0.6146]], "relaxed_in": "r²SCAN", "starting_structure": "a calculated one from the Alexandria database"}, "ground_state": {"method": "r²SCAN", "program": "our DFT code", "energy_above_hull_meV_per_atom": 8, "magnetic_order": "none"}, "notes_on_the_results": {"notes": ["Part of La 5d lies far down, among the s bands, which pull its lower mark down to −12.5 eV, and can pull its centre too, which comes out at −5.00 eV, so neither is given as a value.", "Part of Sc 3d lies far down, among the s bands, which pull its lower mark down to −9.2 eV, and can pull its centre too, which comes out at −3.86 eV, so neither is given as a value.", "Within 1.5 eV of the Fermi level the density of states, per eV and atom and averaged over about 0.1 eV, is highest (6.11) at +1.30 eV. Unaveraged, it is under 0.002, as in a gap or a very light band, from about −2.08 to −1.33 eV."]}, "run_times": {"this_property": ["Our DFT code, r²SCAN single point with density of states (14 atoms, 243 k-points, 1,445-point k-mesh for the density of states): 65 s on 16 vCPUs (AMD EPYC)."]}}